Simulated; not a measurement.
{"formula": "Li2CaSnF8", "space_group": "I-4", "property": "spin–orbit splittings at the band edges", "method": {"name": "r²SCAN with spin–orbit coupling", "program": "dft", "known_error": "In our tests on 11 semiconductors with no atom heavier than tellurium, r²SCAN's split-off energies were typically 5% under the measured ones (in Carrier and Wei, arXiv:cond-mat/0403409), while its gaps are usually too narrow, and its spin splittings have had only one test against measurement (Sakano et al., arXiv:1205.3005)."}, "notes": ["The bands, and so the gap, were made self-consistent with spin–orbit coupling, with no atom moved.", "Coordinates of k are in the reciprocal axes of the conventional cell.", "The remaining notes are on the crystal's structure and ground state.", "The gap of a halide in r²SCAN is typically 25 to 35% too narrow, by our tests."], "structure": {"cell": {"a": 5.074, "c": 10.467}, "sites": [["Li", "2a", 0, 0, 0], ["Li", "2c", 0, 0.5, 0.25], ["Ca", "2b", 0, 0, 0.5], ["Sn", "2d", 0, 0.5, 0.75], ["F", "8g", 0.1478, 0.2872, 0.9105], ["F", "8g", 0.188, 0.7863, 0.3201]], "relaxed_in": "r²SCAN", "starting_structure": "a calculated one from the Open Quantum Materials Database"}, "values": {"r²SCAN_gap_without_the_coupling_eV": 5.78, "r²SCAN_gap_with_the_coupling_eV": 5.79, "valence_top_at": "near k = (0.11, 0.14, 1)", "conduction_bottom_at": "Γ", "valence_spin_splitting_meV": 2, "conduction_spin_splitting_meV": 0, "conduction_spin_splitting_coefficient_α_eV_Å": "under 0.05"}, "ground_state": {"method": "r²SCAN", "program": "dft", "energy_above_hull_meV_per_atom": 42, "magnetic_order": "none"}, "notes_on_the_results": {"notes": ["Without the coupling, neither edge is a threefold level that lies clear of the other bands, so no split-off energy is given.", "Spins at the valence edge: the band's two branches lie 1.8 meV apart. The edge is a valley away from the k-points at which time reversal makes them meet, so it has no linear coefficient.", "Spins at the conduction edge: the band's two branches lie within 1 meV of each other. Near Γ they have no splitting that is linear in k, or one with a coefficient under 0.05 eV Å."]}, "run_times": {"this_property": ["r²SCAN+SOC single point with band energies (12 atoms, 75 k-points, with a search for the band edges over many further k-points): 27 s on 16 vCPUs (Intel Xeon)."]}}